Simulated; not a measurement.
{"formula": "Ba3Ta2Se9", "space_group": "P2_1/c", "property": "relaxed structure and ground state", "method": {"name": "r²SCAN", "program": "VASP 6.6.1", "in_general": "The crystal is relaxed with density functional theory in VASP, a plane-wave PAW code, using r²SCAN, a meta-GGA functional, with spin. DFT starts from a learned potential's guess (PET-MAD or PET-OMat) where that lies near the starting structure, and from the starting structure too where the guess goes far. A few collinear magnetic orders are tried wherever a moment survives, and the relaxation keeps the starting symmetry unless such an order lowers it. All this is at 0 K, for perfectly ordered crystals, without zero-point energy, spin–orbit coupling, a Hubbard U or long-range dispersion forces. VASP gives the energies, forces and stresses, and our own optimiser moves the atoms and the cell, with the stress corrected for the finite cutoff."}, "structure": {"cell": {"a": 7.431, "b": 12.561, "c": 17.754, "beta": 97.16}, "sites": [["Ba", "4e", 0.2363, 0.0907, 0.0842], ["Ba", "4e", 0.2479, 0.0555, 0.4162], ["Ba", "4e", 0.2581, 0.7505, 0.7469], ["Ta", "4e", 0.2136, 0.0648, 0.8503], ["Ta", "4e", 0.2737, 0.0673, 0.653], ["Se", "4e", -0.0088, 0.0249, 0.2506], ["Se", "4e", 0.0153, 0.6457, 0.5822], ["Se", "4e", 0.0051, 0.1911, 0.619], ["Se", "4e", 0.1936, 0.5837, 0.0718], ["Se", "4e", 0.2349, 0.229, 0.7528], ["Se", "4e", 0.3228, 0.5737, 0.4364], ["Se", "4e", 0.4489, 0.2147, 0.8775], ["Se", "4e", 0.4991, 0.5087, 0.255], ["Se", "4e", 0.4804, 0.1614, 0.5803]], "relaxed_in": "r²SCAN", "starting_structure": "a measured one from the Crystallography Open Database", "before_relaxation": {"space_group": "P2_1/c", "cell": {"a": 7.358, "b": 12.374, "c": 17.593, "beta": 97.36}, "sites": [["Ba", "4e", 0.2377, 0.0887, 0.084], ["Ba", "4e", 0.2449, 0.0703, 0.4203], ["Ba", "4e", 0.246, 0.7416, 0.7472], ["Ta", "4e", 0.2196, 0.0565, 0.8505], ["Ta", "4e", 0.2747, 0.0656, 0.6539], ["Se", "4e", 0.0017, 0.025, 0.2511], ["Se", "4e", 0.0022, 0.6521, 0.582], ["Se", "4e", 0.0106, 0.1902, 0.6153], ["Se", "4e", 0.2022, 0.5868, 0.0711], ["Se", "4e", 0.256, 0.2295, 0.7588], ["Se", "4e", 0.3127, 0.5838, 0.4398], ["Se", "4e", 0.4675, 0.2045, 0.8821], ["Se", "4e", 0.4916, 0.5177, 0.2596], ["Se", "4e", 0.4952, 0.1578, 0.585]]}}, "values": {"volume_Å3_per_atom": 29.36, "density_g_per_cm3": 6.0, "formation_energy_eV_per_atom": -1.511, "cohesive_energy_eV_per_atom": 4.7, "band_gap_eV": 1.61, "least_direct_gap_eV": 1.61, "magnetic_order": "none"}, "measured": ["Measured at an unlisted temperature: a = 7.358 Å, b = 12.374 Å, c = 17.593 Å and β = 97.36° (Chung and Lee, Inorganic Chemistry, 2013; COD 4337480). The relaxed volume is 3.5% larger. In the measured cell, the relaxed fractional coordinates put every atom within 0.20 Å of its measured place. One Se atom's nearest Se in the measured crystal lies at 2.95 Å, and in the relaxed one those two lie 2.79 Å apart. Either the calculation or the measurement may be at fault, since published coordinates are often much less sure than the cell."], "notes_on_the_results": {"notes": ["Relaxed Ba₃Ta₂Se₉: space group P2_1/c, 56 atoms in the primitive cell, 29.36 Å³ per atom, 6.00 g/cm³", "Neighbours: Ba1 has 9 Se at 3.33 to 3.76 Å [1 more Se at 4.13 Å]. Ba2 has 11 Se at 3.32 to 4.23 Å and 3 Ta (1 at 4.19, 1 at 4.20 and 1 at 4.21 Å) [1 more Se at 4.55 Å]. Ba3 has 12 Se at 3.32 to 4.00 Å [distorted BaSe₁₂ anticuboctahedron]. Ta1 and Ta2 have 6 Se at 2.39 to 3.02 Å [TaSe₆ octahedron, uneven bonds, angles 58 to 105°]. Se1 and Se8 have 2 Ta (1 at 2.47 to 2.50 and 1 at 3.00 to 3.02 Å) (80 to 81° apart) and 4 Ba at 3.32 to 3.99 Å. Se2 has 1 Ta at 2.42 Å and 4 Ba (3 at 3.36 to 3.50 and 1 at 4.23 Å). Se3 has 1 Ta at 2.54 Å, 1 Se at 2.79 Å (Ta–Se–Se 61°) and 3 Ba (1 at 3.33, 1 at 3.35 and 1 at 3.64 Å). Se4 has 1 Ta at 2.41 Å and 4 Ba at 3.33 to 4.14 Å. Se5 has 2 Se at 2.56 and 2.79 Å, 2 Ta at 2.71 and 2.73 Å and 4 Ba at 3.67 to 3.96 Å. Se6 has 1 Ta at 2.39 Å and 3 Ba (1 at 3.35, 1 at 3.46 and 1 at 4.00 Å). Se7 has 1 Se at 2.56 Å, 1 Ta at 2.57 Å (Se–Se–Ta 64°) and 2 Ba at 3.32 and 3.36 Å. Se9 has 1 Ta at 2.43 Å and 4 Ba at 3.39 to 3.61 Å. The shortest Ta–Ta distance is 3.59 Å.", "DFT ends in this structure both from the starting structure and from a learned potential's guess.", "Formation energy: −1.511 eV per atom, from bcc Ba (space group Im-3m), bcc Ta (space group Im-3m) and trigonal Se (space group P3_121).", "Magnetism: no moments survive from a start with parallel spins.", "Band gap (r²SCAN): 1.61 eV, direct, at Γ."]}, "run_times": {"this_calculation": ["The learned potential PET-MAD, first guess at the structure, which DFT may not use (56 atoms): 14 s on 4 vCPUs (AMD EPYC).", "VASP, r²SCAN single point, 3 runs (56 atoms): from 15 min (4 k-points, spin-polarised, light settings) to 79 min (16 k-points) on 16 vCPUs, summing to 1.8 h.", "The learned potential PET-OMat, finite-difference Hessian to precondition DFT's relaxation, 2 runs (56 atoms): 18 to 40 s each on 4 vCPUs (AMD EPYC).", "VASP, r²SCAN relaxation, 2 runs (56 atoms, 4 k-points, 5 steps): 47 min to 1.9 h each on 16 vCPUs.", "VASP, r²SCAN single point with band energies (56 atoms, 6 k-points, bands at 70 k-points): 5.2 h on 16 vCPUs (Intel Xeon).", "Together these used 156 vCPU-hours."]}}